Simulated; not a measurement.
{"formula": "AgInO(SeO4)", "space_group": "C2/c", "property": "electric field gradients and quadrupole couplings", "method": {"name": "r²SCAN", "program": "dft", "known_error": "In our tests on 74 crystals, 83 quadrupole couplings of various elements lay typically 10% from the measured ones, and within 25% four times in five, though small ones can be far off."}, "notes": ["The gradients are for atoms at rest. Vzz is the tensor's principal value of largest size. A coupling is the size of eQVzz/h, for the isotope's tabulated quadrupole moment Q (Stone, IAEA, INDC(NDS)-0833, 2021). A site's number counts its element's sites in the structure's order.", "Spin–orbit coupling is left out, which can move the gradients at and beside In. In our tests it moved some heavy elements' by next to nothing, and Bi's in Bi₂Se₃ by over half.", "The remaining notes are on the crystal's structure and ground state.", "r²SCAN puts Cu's and Ag's filled d levels too high, so such a compound's gap is typically 0.8 to 1.5 eV too narrow, and can close."], "caution": "Some of these results are doubtful; see the notes after them.", "values": {"sites": {"Ag": {"Vzz_1e21_V_per_m2": -10.6, "asymmetry": 0.49}, "In": {"Vzz_1e21_V_per_m2": -30.9, "asymmetry": 0.07, "Vzz_axis": "towards a neighbouring O", "isotope": "115In", "quadrupole_coupling_size_MHz": 576, "highest_NQR_line_MHz": 96.0}, "Se": {"Vzz_1e21_V_per_m2": 1.37, "asymmetry": 0.46}, "O1": {"Vzz_1e21_V_per_m2": -9.97, "asymmetry": 0.86, "isotope": "17O", "quadrupole_coupling_size_MHz": 6.17, "highest_NQR_line_MHz": 1.67}, "O2": {"Vzz_1e21_V_per_m2": 17.6, "asymmetry": 0.12, "isotope": "17O", "quadrupole_coupling_size_MHz": 10.9, "highest_NQR_line_MHz": 3.25}, "O3": {"Vzz_1e21_V_per_m2": 17.4, "asymmetry": 0.09, "isotope": "17O", "quadrupole_coupling_size_MHz": 10.8, "highest_NQR_line_MHz": 3.22}}}, "structure": {"cell": {"a": 7.292, "b": 9.23, "c": 7.339, "beta": 114.29}, "sites": [["Ag", "4e", 0, 0.3261, 0.25], ["In", "4a", 0, 0, 0], ["Se", "4e", 0, 0.6719, 0.25], ["O", "4e", 0, 0.0844, 0.25], ["O", "8f", 0.1031, 0.2256, 0.6331], ["O", "8f", 0.1683, 0.436, 0.9147]], "relaxed_in": "r²SCAN", "starting_structure": "a calculated one from the Alexandria database"}, "ground_state": {"method": "r²SCAN", "program": "dft", "energy_above_hull_meV_per_atom": 47, "magnetic_order": "none"}, "notes_on_the_results": {"notes": ["Among the atoms of In, Vzz lies along 2 different directions.", "By Löwdin's projections, In's p orbital along the axis of Vzz holds 0.39 electrons, and the two across it 0.38 each on average. These counts move charge from anions to cations, so they compare only between sites with like neighbours, and to about 0.03 electron. In our tests an imbalance of under 0.2 electron followed the gradient poorly.", "Where the asymmetry is near 1, Vzz's sign and axis say little."]}, "run_times": {"this_property": ["r²SCAN single point with electric field gradients (16 atoms, 175 k-points): 8 s on 16 vCPUs (AMD EPYC).", "r²SCAN single point (16 atoms, 175 k-points): 10 s on 16 vCPUs (AMD EPYC).", "Together these used 4.8 vCPU-minutes."]}}